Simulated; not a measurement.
{"formula": "Nb4C2SbP", "space_group": "P-6m2", "property": "plasma frequency and Fermi velocity", "method": {"name": "r²SCAN", "program": "The DFT code and BoltzTraP2 26.3.1", "known_error": "In our tests on 28 metals, its plasma frequencies missed the measured ones by 13% in the median and were mostly too high, most of all in the magnets Fe and FeSn, at 1.7 and 2.6 times the measured."}, "notes": ["BoltzTraP2 interpolated the bands from 176 irreducible k-points. The sums over the Fermi surface are at 300 K, without spin–orbit coupling. The plasma frequency is Drude's, unscreened. All electrons are taken to have one mean free path λ, which isn't calculated. Correlations that make electrons heavier are left out."], "structure": {"cell": {"a": 3.327, "c": 12.336}, "sites": [["Nb", "2g", 0, 0, 0.3608], ["Nb", "2h", "1/3", "2/3", 0.1776], ["C", "2i", "2/3", "1/3", 0.2646], ["Sb", "1a", 0, 0, 0], ["P", "1d", "1/3", "2/3", 0.5]], "relaxed_in": "r²SCAN", "starting_structure": "a calculated one from the Open Quantum Materials Database"}, "values": {"plasma_frequency_eV": 4.59, "rms_fermi_velocity_1e5_m_per_s": 5.06, "resistivity_times_mean_free_path_1e-16_ohm_m2": 12.9, "lowest_plasma_frequency_eV": 4.56, "highest_plasma_frequency_eV": 4.61, "resistivity_times_mean_free_path_along_best_axis_1e-16_ohm_m2": 12.7, "resistivity_times_mean_free_path_along_worst_axis_1e-16_ohm_m2": 13.5}, "ground_state": {"method": "r²SCAN", "program": "dft", "energy_above_hull_meV_per_atom": 45, "magnetic_order": "none"}, "notes_on_the_results": {"notes": ["The plasma frequency is 4.61 eV in the ab plane and 4.56 along c, with a root mean square of 4.59. On their own k-mesh, these sums have 0.47 states per eV and atom at the Fermi level.", "The resistivity times λ is 12.7 × 10⁻¹⁶ Ω m² in the ab plane and 13.5 along c, with a harmonic mean of 12.9."]}, "run_times": {"this_property": ["r²SCAN single point with band energies, 2 runs (8 atoms, 576 k-points): 24 s (bands at 72 k-points) and 28 s (bands at 176 k-points) on 4 vCPUs (Intel Xeon).", "r²SCAN single point with band energies (8 atoms, 576 k-points, bands at 320 k-points): 16 s on 16 vCPUs (Intel Xeon).", "BoltzTraP2, band interpolation and Boltzmann transport, 2 runs (8 atoms, 5 bands): 4 s (72 irreducible k-points) and 6 s (176 irreducible k-points) on 4 vCPUs (AMD EPYC).", "Together these used 8.4 vCPU-minutes."]}}